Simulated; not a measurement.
{"material": "amorphous Ge₃₅Sb₃₂S₃₃", "nominal_atomic_percent": {"Ge": 35.0, "S": 33.0, "Sb": 32.0}, "how_its_cells_were_made": "A learned potential (a NEP) cooled 6 melts of about 100 atoms (starting temperature 1200 K) at 0.7 K/ps, under 0.3 GPa, and another, PET-MAD, annealed them. VASP, in r²SCAN+rVV10 without spin, then relaxed each glass's atoms and volume at 0 K. The melts were cooled under a load, which was chosen to bring six trial glasses near their measured densities. So fast a quench leaves more disorder than a real glass has, and the composition may really crystallise or unmix.", "cells": 6, "density": {"method": "The volume that VASP's r²SCAN+rVV10 gave after the learned potential's quench.", "known_error": "It was about 4% under the measured density in 32 chalcogenide glasses and films.", "g_per_cm3": 4.64}, "thermal_conductivity": {"method": "Calculated by the harmonic theory of Allen and Feldman, in r²SCAN+rVV10 without spin, by our plane-wave PAW DFT code. That relaxed each cell's atoms again at its volume, to 0.003 eV/Å, and found its force constants by perturbation theory, at 300 eV and Γ. They were interpolated to 4×4×4 wavevectors. The long-ranged forces of the Born charges are left out in every cell, and the levels there are smeared by 0.05 eV. A mode's diffusivity sums its couplings to the others by the heat flux, and we gave that sum's delta function a Gaussian's standard deviation of 0.47 to 0.48 meV, which is four spacings of the lower half of the modes. The modes have Bose–Einstein statistics, and the structure is frozen at every temperature. Anharmonicity, the long free paths of sound waves, any electrons' heat and a film's interfaces are left out.", "known_error": "It usually reads low, and it failed its check on changes. For about 35 chalcogenide glasses and films at room temperature, it gave a median of about 0.75 of the measured value, and 0.6 to 1.15 for eight in ten. Most bulk selenides read about 0.7, as did Ge₂Sb₂Te₅, the best-measured film, while one laboratory's films and two Te-rich glasses mostly read high. It followed the changes among bulk Ge–Ga–Se glasses, but among like tellurides it did worse than assuming none. Other temperatures are unchecked, and many such glasses soften or crystallise below 600 K.", "numerical_tests": "In tests on about ten chalcogenide cells, another k-point moved the value at 300 K by up to 4%, and the recommended 500 eV by about 1% at most. Leaving out the Born charges' forces lowered it by 2 to 6%. VASP's force constants, with our own sum, gave 7% more in one cell. Twice the atoms moved GeSe₂'s by −1 ± 3%.", "at_300_k_w_per_m_k": 0.178, "its_standard_error_over_the_cells": 0.004, "by_cell_at_300_k_w_per_m_k": {"1": 0.171, "2": 0.164, "3": 0.183, "4": 0.173, "5": 0.19, "6": 0.188}, "thermal_diffusivity_at_300_k_mm2_per_s": 0.124, "by_temperature_w_per_m_k": {"100 K": 0.157, "150 K": 0.169, "200 K": 0.174, "250 K": 0.177, "300 K": 0.178, "400 K": 0.18, "500 K": 0.181, "600 K": 0.181}, "notes_on_the_results": {"cautions": ["Cell 4: Its response to a field was very uneven, or off by over 10% by the program's estimate, so it was run again without the field.", "Cell 5: Its response to a field was very uneven, or off by over 10% by the program's estimate, so it was run again without the field."]}}, "minimum_thermal_conductivity": {"method": "Cahill and Pohl's formula, for comparison, with the speeds of sound from Voigt's averages of VASP's r²SCAN+rVV10 elastic constants. For those a learned potential proposed how the ions follow a strain.", "known_error": "It reads high. For about 35 chalcogenides, the value at 300 K was a median 1.3 times the measured one, and 1.1 to 2.1 for eight in ten. Such cells' Young's moduli average about 14% under the measured ones, so the speeds are probably a little low.", "longitudinal_and_transverse_speeds_km_per_s": [3.12, 1.76], "at_300_k_w_per_m_k": 0.4, "at_high_temperature_w_per_m_k": 0.41}, "thermodynamics": {"method": "Our harmonic sums over the same r²SCAN+rVV10 modes of our DFT code, at constant volume.", "known_error": "They weren't checked against measurements. They leave out anharmonicity, expansion, the glass transition and the configurational entropy.", "heat_capacity_j_per_g_k": {"100 K": 0.214, "150 K": 0.262, "200 K": 0.288, "250 K": 0.302, "300 K": 0.311, "400 K": 0.32, "500 K": 0.324, "600 K": 0.327}, "vibrational_entropy_at_300_k_j_per_k_and_mole_of_atoms": 37.3, "zero_point_energy_mev_per_atom": 30.8}, "vibrations": {"method": "Our sums over the same harmonic r²SCAN+rVV10 modes and Allen–Feldman diffusivities of our DFT code, with the cells pooled. A participation ratio is 1 where all atoms share a mode's energy equally.", "known_error": "They weren't checked against measurements. In four cells of various glasses, VASP's wavenumbers agreed within about 5 cm⁻¹ (root mean square). So small a cell describes the lowest band poorly, and overstates a localised mode's participation ratio.", "columns": ["per cent of the modes", "their mean diffusivity in mm²/s", "per cent of the conductivity at 300 K", "their mean participation ratio at Γ"], "by_wavenumber_per_cm": {"0 to 50": [11.0, 0.366, 34.6, 0.38], "50 to 100": [22.8, 0.199, 38.9, 0.43], "100 to 150": [18.4, 0.104, 16.1, 0.32], "150 to 200": [15.7, 0.047, 6.1, 0.21], "200 to 250": [9.3, 0.018, 1.3, 0.08], "250 to 300": [7.5, 0.02, 1.1, 0.08], "300 to 350": [8.2, 0.019, 1.1, 0.08], "350 to 400": [6.4, 0.018, 0.8, 0.08], "400 to 450": [0.7, 0.009, 0.0, 0.04]}}, "run_times": ["r²SCAN+rVV10 relaxation, perturbation theory and Allen–Feldman sums in our DFT code, 6 runs (100 atoms): 611 to 721 s each on 16 vCPUs (AMD EPYC).", "r²SCAN+rVV10 relaxation, perturbation theory with a field and Allen–Feldman sums in our DFT code, 2 runs (100 atoms): 727 to 860 s each on 16 vCPUs (AMD EPYC)."]}